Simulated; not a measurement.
{"formula": "LaGeSbO6", "space_group": "P312", "property": "Bader charges", "method": {"name": "r²SCAN, with Bader's analysis of the density", "program": "our DFT code", "known_error": "In our tests on over 100 crystals, our DFT code's and VASP's mean charges of an element differed by 0.01 e in the median, and by about 0.3 e at most, in perchlorates, where our DFT code's match a calculation with all the electrons."}, "notes": ["A Bader charge is not an oxidation state: in a salt it's usually smaller, and in an alloy it also counts how the atoms share the space.", "Our own script averages the atoms' charges, and gives any maximum of the density on a bond between two like atoms of a non-metal or metalloid to those atoms.", "The values leave out spin–orbit coupling.", "The remaining notes are on the crystal's structure and ground state.", "The gap in r²SCAN is typically 20 to 30% too narrow, by our tests."], "structure": {"cell": {"a": 5.127, "c": 5.246}, "sites": [["La", "1a", 0, 0, 0], ["Ge", "1d", "1/3", "2/3", 0.5], ["Sb", "1f", "2/3", "1/3", 0.5], ["O", "6l", 0.0116, 0.3803, 0.2933]], "relaxed_in": "r²SCAN", "starting_structure": "a calculated one, made by putting other elements into a structure from the Materials Project or the Crystallography Open Database and relaxing it with the learned potential PET-OMat"}, "values": {"mean_charges_e": {"La": 2.32, "Ge": 2.53, "Sb": 3.06, "O": -1.32}, "mean_basin_volumes_Å3": {"La": 19.2, "Ge": 6.1, "Sb": 8.9, "O": 14.2}}, "ground_state": {"method": "r²SCAN", "program": "our DFT code", "energy_above_hull_meV_per_atom": 0, "magnetic_order": "none"}, "run_times": {"this_property": ["Our DFT code, r²SCAN single point with Bader charges (9 atoms, 448 k-points): 13 s on 4 vCPUs (AMD EPYC)."]}}